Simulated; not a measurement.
{"formula": "Tl2SrV2O7", "space_group": "R32", "property": "band gap", "method": {"name": "HSE06, without phonons or spin–orbit coupling, but for the values that name the coupling", "program": "dft", "known_error": "In our tests on 25 oxides of early transition metals to which it gave 2 to 4 eV, HSE06 missed the measured gap, mostly an edge of absorption, by 0.4 eV on average, and was usually too wide."}, "notes": ["HSE06's band edges were sought on its k-mesh, at points where the ground state's bands lie at or near their edges, and where its own levels pointed to a narrower gap. So a place that symmetry doesn't fix is usually taken from those bands, and is only rough.", "The change that spin–orbit coupling makes to the gap is from HSE06 made self-consistent with it.", "Coordinates of k are in the reciprocal axes of the conventional cell."], "values": {"band_gap_eV": 3.43, "gap_type": "indirect", "valence_top_at": "Γ", "conduction_bottom_at": "zone-boundary point k = (0.5, 0, 0.5)", "least_direct_gap_eV": 3.54, "least_direct_gap_at": "near k = (0, 0, 0.25)", "band_gap_with_spin_orbit_eV": 3.37, "least_direct_gap_with_spin_orbit_eV": 3.44}, "structure": {"cell": {"a": 5.689, "c": 23.204}, "sites": [["Tl", "6c", 0, 0, 0.202], ["Sr", "3a", 0, 0, 0], ["V", "6c", 0, 0, 0.4222], ["O", "3b", 0, 0, 0.5], ["O", "18f", 0.0136, 0.289, 0.5998]], "relaxed_in": "r²SCAN", "starting_structure": "a calculated one from the Alexandria database"}, "ground_state": {"method": "r²SCAN", "program": "dft", "energy_above_hull_meV_per_atom": 40, "band_gap_eV": 2.68, "band_gap_with_spin_orbit_eV": 2.64, "magnetic_order": "none"}, "run_times": {"this_property": ["HSE06 single point with band energies, 2 runs (12 atoms): 29 s (49 k-points, bands at 4 k-points) and 36 s (25 k-points, bands at 2 k-points) on 16 vCPUs (Intel Xeon).", "HSE06+SOC single point with band energies (12 atoms, 25 k-points, bands at 2 k-points): 63 s on 16 vCPUs (AMD EPYC).", "Together these used 34 vCPU-minutes."]}}